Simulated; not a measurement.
{"material": "amorphous SiO₂/largely crystalline HfO₂ with an oxide layer of 75% In and 25% Ge", "family": "dipole layers between amorphous silica and largely crystalline hafnia", "design": {"dopant": "Ge", "codopant": "In", "share": 75}, "added_cations_1e14_per_cm2": {"Ge": 1.81, "In": 5.44}, "method": "Learned potentials made this structure. NEP89 quenched the two films, and PET-MAD relaxed them, and then, with every mass set to 25 u, melted the middle of the stack at 5000 K, held it at 3200 K for 4.5 ps, cooled it to 1400 K in 9 ps and then to 100 K, and relaxed it. r²SCAN at 500 eV (PAW, Γ point, dipole correction) then relaxed it for up to 12 steps, towards 0.12 eV/Å. Atoms tagged 0 stayed where the potentials put them, and those tagged 2 moved as one body. The undoped stacks' and crystalline oxides' values were calculated beforehand in the DFT code, with the same PAW files. A threshold shift is the vacuum step of a blank, which is the same stack with a layer of HfO₂, less this stack's.", "check_against_measurements": "This method missed its check: for six elements, differences between mean shifts were 0.32 V off, where 0.25 was allowed and predicting no change gives 0.44. That supports a large change's direction, and not its size. The other quantities are unchecked. No measured shift was compared for Ge. No measured shift was compared for In.", "limits": "There is no silicon channel, gate metal or fixed charge, and the layer was put at the interface by hand. The potentials have no explicit long-range electrostatics. PET-MAD's energies favour large dipoles more than r²SCAN's do, so it probably exaggerates differences between layers. The slab's free faces can set its gap. The melt's height is fixed by an assumed volume for each oxide, which the added thickness mostly repeats.", "note": "This is one small glass. Its step scatters from glass to glass by 0.6 to 1.2 V, depending on the layer, so only the mean of many is a prediction. A state's shares are as the DFT code divides it among the atoms, and another division would give other shares.", "zero_of_the_shifts": "The blank only adds HfO₂ to HfO₂, which should shift nothing, yet its vacuum step lies 0.26 ± 0.05 V from that of the stack with no layer, for an unknown cause. So the zero of these shifts is unsure by about that much, and those from the blank were mostly more negative than the measured ones. This layer's mean shift is negative from the blank and positive from the stack with no layer, so the calculation doesn't show which way it moves a threshold.", "threshold_shift_of_all_cells_V": {"mean": -0.143, "standard_error": 0.076, "cells": 127, "mean_from_the_stack_with_no_layer": 0.118}, "r2SCAN": {"vacuum_step_hafnia_less_silica_eV": -1.452, "slab_gap_eV": 2.709, "highest_filled_state_shares": {"O": 0.93, "Si": 0.0, "Hf": 0.06, "In": 0.01, "Ge": 0.0}, "lowest_empty_state_shares": {"O": 0.52, "Si": 0.02, "Hf": 0.04, "In": 0.42, "Ge": 0.01}, "threshold_shift_V": -0.378, "largest_force_left_eV_per_angstrom": 0.101, "dopants": {"Ge": {"effective_coordination_number": 4.41, "oxygen_bond_angstrom": 1.804, "share_of_its_oxygens_on_Si": 0.22, "share_of_its_oxygens_on_Hf": 0.78}, "In": {"effective_coordination_number": 4.24, "oxygen_bond_angstrom": 2.094, "share_of_its_oxygens_on_Si": 0.61, "share_of_its_oxygens_on_Hf": 0.48}}, "Si_O_Si_bridges": 40, "oxygens_on_one_Si": 16, "O_O_bonds": 0}, "structure_from_the_learned_potentials": {"cell_angstrom": [10.5, 10.5, 29.0], "elements": "O O Si O O Si O O O O Si Si O Si O O Si Si Si O Si O O O Si Si O O O O Si Si O O O O Si O O O O O Si O Si Si O Si O O O O Si O O O O O O O O Si O Si Si Si O O Si O O O O O Hf O O O O O O Hf Hf Hf Hf O Hf Hf O O O O O O O Hf O Hf O O O O O O Hf O Hf Hf O O Hf O Hf O O O O O Hf Hf Hf O O Hf O O O Hf O O O Hf Hf O O Hf O O O O Hf Hf O O O O In O In O O Ge O O O In In O O O In Ge In O O", "tags": "100111001101111001110010100101000110100000010100001100010110011111110101211221212111122111112222212112211222112221221111111122221112212212112222111111111111111111111", "positions_angstrom": [[10.043, 5.29, 11.246], [4.109, 6.675, 7.34], [1.584, 4.051, 7.863], [9.286, 7.919, 11.474], [7.842, 6.212, 10.227], [9.789, 3.702, 10.99], [2.352, 7.379, 5.587], [8.678, 5.124, 7.48], [2.549, 1.82, 9.72], [8.947, 3.481, 9.607], [1.629, 8.667, 6.308], [9.386, 6.584, 10.535], [7.842, 8.881, 13.793], [0.961, 8.178, 9.374], [8.774, 3.233, 12.168], [1.655, 8.47, 7.934], [7.398, 9.168, 8.396], [3.74, 6.477, 14.655], [9.226, 9.404, 10.766], [0.638, 2.864, 11.165], [3.836, 0.393, 6.165], [2.869, 3.189, 7.395], [2.038, 7.74, 10.454], [0.127, 3.354, 7.699], [3.546, 10.283, 11.84], [7.943, 5.652, 6.116], [7.91, 9.407, 5.296], [10.314, 6.988, 9.274], [6.96, 10.434, 7.476], [3.85, 10.189, 10.257], [5.672, 6.67, 7.76], [6.789, 10.482, 5.855], [5.194, 10.15, 5.615], [0.084, 9.506, 9.884], [4.534, 0.797, 12.651], [5.534, 3.272, 6.522], [8.756, 10.13, 13.515], [0.074, 8.82, 5.82], [6.182, 8.06, 8.456], [6.534, 6.389, 6.429], [7.602, 4.289, 5.244], [2.514, 9.981, 5.913], [3.943, 3.288, 6.166], [5.204, 1.925, 9.801], [9.007, 8.393, 6.022], [7.147, 2.222, 14.868], [3.984, 0.674, 7.771], [2.973, 6.073, 6.334], [8.116, 2.613, 7.147], [3.692, 1.853, 5.411], [7.858, 5.342, 13.508], [1.832, 4.344, 9.446], [9.042, 3.619, 7.995], [3.614, 4.779, 5.512], [7.008, 1.477, 5.211], [2.979, 7.779, 15.283], [8.846, 6.849, 5.469], [5.29, 6.61, 11.029], [6.452, 4.303, 11.339], [8.65, 8.45, 7.62], [5.913, 5.393, 8.728], [3.941, 1.054, 9.325], [8.951, 10.491, 11.948], [7.489, 4.07, 12.63], [2.121, 3.154, 10.53], [6.324, 5.668, 10.297], [10.289, 10.068, 14.087], [3.228, 3.616, 11.591], [7.038, 2.917, 5.981], [7.89, 9.569, 9.857], [1.665, 5.462, 7.085], [5.917, 2.22, 15.864], [0.429, 5.994, 23.783], [6.618, 0.695, 17.857], [7.601, 4.354, 19.595], [8.069, 7.736, 21.774], [5.348, 0.74, 21.969], [6.075, 4.26, 18.028], [8.113, 2.484, 23.728], [6.832, 9.214, 19.114], [0.423, 2.494, 23.788], [4.135, 9.235, 14.683], [0.296, 6.021, 18.643], [8.183, 7.758, 19.65], [3.091, 7.672, 19.529], [0.422, 9.497, 23.789], [6.821, 4.235, 23.356], [7.821, 0.771, 19.516], [2.015, 9.299, 18.73], [4.23, 0.461, 18.031], [1.253, 7.085, 19.882], [6.593, 2.933, 13.456], [8.069, 4.233, 21.77], [8.113, 9.48, 23.734], [5.348, 4.24, 21.966], [1.571, 7.746, 23.36], [0.098, 0.742, 21.972], [10.44, 2.616, 18.691], [2.819, 7.751, 21.773], [0.331, 10.336, 16.548], [6.911, 6.284, 19.209], [8.069, 0.732, 21.776], [5.348, 7.743, 21.968], [3.886, 2.428, 20.068], [2.988, 0.531, 19.614], [0.096, 7.745, 21.973], [4.233, 2.491, 22.255], [6.819, 7.736, 23.359], [9.679, 7.825, 18.222], [8.102, 0.881, 14.465], [1.569, 0.745, 23.363], [8.118, 5.98, 23.729], [9.484, 2.489, 22.257], [1.051, 4.135, 19.396], [5.672, 2.488, 23.783], [2.864, 9.496, 23.733], [6.65, 2.48, 19.576], [2.467, 5.83, 18.146], [3.049, 4.284, 19.561], [0.124, 9.746, 18.37], [10.051, 1.424, 15.721], [9.103, 2.493, 20.177], [4.04, 9.422, 20.223], [5.362, 2.354, 17.836], [2.82, 4.243, 21.77], [2.87, 5.995, 23.724], [2.867, 2.498, 23.732], [9.486, 5.989, 22.257], [1.953, 0.187, 12.077], [1.09, 1.081, 19.234], [4.094, 5.921, 20.139], [9.482, 9.492, 22.26], [6.818, 0.735, 23.36], [5.151, 7.255, 14.268], [5.676, 5.989, 23.78], [4.236, 5.992, 22.251], [4.668, 7.966, 18.035], [0.098, 4.24, 21.972], [9.256, 5.947, 20.138], [2.654, 0.002, 14.772], [1.574, 4.242, 23.358], [4.232, 9.492, 22.258], [5.671, 9.488, 23.786], [2.819, 0.749, 21.776], [7.365, 6.315, 16.194], [3.437, 3.29, 17.739], [4.978, 2.586, 11.712], [0.722, 1.948, 14.219], [3.404, 6.961, 11.648], [9.208, 1.03, 18.019], [0.548, 2.844, 16.743], [5.544, 9.647, 17.809], [9.259, 9.656, 20.065], [0.33, 5.588, 16.507], [3.031, 5.901, 13.348], [5.584, 6.178, 17.423], [2.164, 4.462, 16.514], [5.562, 9.474, 16.044], [4.01, 5.356, 15.811], [9.039, 4.263, 18.183], [7.165, 7.102, 14.289], [1.365, 0.418, 13.693], [8.891, 4.921, 16.171], [8.457, 3.018, 15.479], [3.823, 8.866, 12.608]]}, "structure_after_r2SCAN": {"cell_angstrom": [10.5, 10.5, 29.0], "elements": "O O Si O O Si O O O O Si Si O Si O O Si Si Si O Si O O O Si Si O O O O Si Si O O O O Si O O O O O Si O Si Si O Si O O O O Si O O O O O O O O Si O Si Si Si O O Si O O O O O Hf O O O O O O Hf Hf Hf Hf O Hf Hf O O O O O O O Hf O Hf O O O O O O Hf O Hf Hf O O Hf O Hf O O O O O Hf Hf Hf O O Hf O O O Hf O O O Hf Hf O O Hf O O O O Hf Hf O O O O In O In O O Ge O O O In In O O O In Ge In O O", "tags": "100111001101111001110010100101000110100000010100001100010110011111110101211221212111122111112222212112211222112221221111111122221112212212112222111111111111111111111", "positions_angstrom": [[10.034, 5.301, 11.252], [4.109, 6.675, 7.34], [1.584, 4.051, 7.863], [9.279, 7.923, 11.481], [7.836, 6.222, 10.228], [9.781, 3.713, 10.995], [2.352, 7.379, 5.587], [8.678, 5.124, 7.48], [2.534, 1.827, 9.713], [8.944, 3.494, 9.609], [1.629, 8.667, 6.308], [9.38, 6.592, 10.536], [7.832, 8.883, 13.827], [0.953, 8.192, 9.375], [8.765, 3.25, 12.175], [1.655, 8.47, 7.934], [7.398, 9.168, 8.396], [3.662, 6.472, 14.658], [9.212, 9.407, 10.772], [0.634, 2.881, 11.166], [3.836, 0.393, 6.165], [2.869, 3.189, 7.395], [2.031, 7.769, 10.462], [0.127, 3.354, 7.699], [3.518, 10.296, 11.856], [7.943, 5.652, 6.116], [7.91, 9.407, 5.296], [10.31, 6.998, 9.279], [6.96, 10.434, 7.476], [3.818, 10.203, 10.271], [5.672, 6.67, 7.76], [6.789, 10.482, 5.855], [5.194, 10.15, 5.615], [0.072, 9.514, 9.892], [4.507, 0.815, 12.653], [5.534, 3.272, 6.522], [8.722, 10.144, 13.524], [0.074, 8.82, 5.82], [6.182, 8.06, 8.456], [6.534, 6.389, 6.429], [7.602, 4.289, 5.244], [2.514, 9.981, 5.913], [3.943, 3.288, 6.166], [5.192, 1.924, 9.788], [9.007, 8.393, 6.022], [7.1, 2.238, 14.864], [3.984, 0.674, 7.771], [2.973, 6.073, 6.334], [8.116, 2.613, 7.147], [3.692, 1.853, 5.411], [7.803, 5.359, 13.496], [1.832, 4.352, 9.441], [9.042, 3.619, 7.995], [3.614, 4.779, 5.512], [7.008, 1.477, 5.211], [2.901, 7.775, 15.288], [8.846, 6.849, 5.469], [5.287, 6.604, 11.045], [6.45, 4.298, 11.316], [8.65, 8.45, 7.62], [5.913, 5.393, 8.728], [3.924, 1.054, 9.325], [8.918, 10.491, 11.954], [7.468, 4.077, 12.62], [2.114, 3.162, 10.526], [6.322, 5.67, 10.298], [10.255, 10.116, 14.088], [3.23, 3.63, 11.576], [7.038, 2.917, 5.981], [7.881, 9.569, 9.86], [1.665, 5.462, 7.085], [5.868, 2.246, 15.858], [0.296, 6.022, 23.802], [6.526, 0.716, 17.867], [7.49, 4.373, 19.609], [7.936, 7.764, 21.793], [5.216, 0.768, 21.988], [5.965, 4.295, 18.042], [7.98, 2.512, 23.748], [6.739, 9.23, 19.122], [0.29, 2.522, 23.807], [4.065, 9.224, 14.702], [0.196, 6.054, 18.643], [8.088, 7.784, 19.665], [2.989, 7.714, 19.551], [0.289, 9.525, 23.808], [6.688, 4.263, 23.375], [7.724, 0.796, 19.515], [1.916, 9.34, 18.758], [4.139, 0.484, 18.056], [1.143, 7.127, 19.876], [6.571, 2.94, 13.441], [7.936, 4.261, 21.79], [7.98, 9.508, 23.754], [5.215, 4.268, 21.985], [1.438, 7.774, 23.379], [-0.034, 0.77, 21.991], [10.328, 2.644, 18.71], [2.686, 7.779, 21.792], [0.248, 10.349, 16.563], [6.81, 6.314, 19.22], [7.936, 0.76, 21.795], [5.215, 7.771, 21.987], [3.766, 2.459, 20.094], [2.878, 0.568, 19.63], [-0.037, 7.773, 21.992], [4.1, 2.519, 22.274], [6.686, 7.764, 23.378], [9.572, 7.854, 18.229], [8.046, 0.893, 14.459], [1.436, 0.773, 23.382], [7.985, 6.008, 23.748], [9.351, 2.517, 22.277], [0.938, 4.156, 19.413], [5.539, 2.516, 23.802], [2.732, 9.524, 23.753], [6.546, 2.502, 19.569], [2.372, 5.843, 18.152], [2.93, 4.31, 19.585], [0.031, 9.775, 18.384], [9.998, 1.44, 15.724], [8.987, 2.524, 20.192], [3.927, 9.461, 20.244], [5.272, 2.383, 17.834], [2.687, 4.271, 21.789], [2.737, 6.023, 23.743], [2.734, 2.526, 23.751], [9.353, 6.017, 22.276], [1.928, 0.216, 12.098], [0.977, 1.11, 19.257], [3.974, 5.949, 20.157], [9.349, 9.52, 22.28], [6.685, 0.763, 23.38], [5.078, 7.245, 14.275], [5.543, 6.017, 23.799], [4.104, 6.02, 22.271], [4.557, 8.004, 18.056], [-0.035, 4.268, 21.991], [9.156, 5.97, 20.144], [2.616, 0.018, 14.787], [1.441, 4.27, 23.377], [4.099, 9.52, 22.278], [5.538, 9.516, 23.806], [2.686, 0.777, 21.796], [7.254, 6.339, 16.193], [3.342, 3.302, 17.765], [4.975, 2.584, 11.698], [0.705, 1.983, 14.256], [3.392, 6.959, 11.649], [9.115, 1.047, 18.031], [0.468, 2.85, 16.773], [5.45, 9.672, 17.82], [9.151, 9.678, 20.083], [0.222, 5.589, 16.547], [2.958, 5.913, 13.341], [5.481, 6.212, 17.444], [2.074, 4.472, 16.525], [5.502, 9.463, 16.059], [3.916, 5.355, 15.813], [8.909, 4.261, 18.187], [7.089, 7.113, 14.281], [1.336, 0.456, 13.709], [8.781, 4.948, 16.193], [8.4, 3.034, 15.485], [3.786, 8.875, 12.621]]}, "run_times": ["melt and quench of 2 cells with the learned potential PET-MAD, 64 runs (165 atoms): 2,403 to 6,592 s each on 4 vCPUs (AMD EPYC, Intel Xeon).", "r²SCAN relaxation, 128 runs (165 atoms): 144 to 1,420 s each on 16 vCPUs (AMD EPYC, Intel Xeon).", "HSE06 single point, 4 runs (165 atoms): 436 to 690 s each on 16 vCPUs (AMD EPYC, Intel Xeon)."]}